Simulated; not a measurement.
{"material": "amorphous Si₆₃Al₃₇ oxynitride with 17% N", "family": "silicate glasses and oxynitrides", "design": {"base": "Si", "second": "Al", "second_percent": 37, "third": null, "third_percent": 0, "fourth": null, "fourth_percent": 0, "nitrogen": 17}, "nominal_atomic_percent": {"Al": 13.84, "N": 10.64, "O": 51.95, "Si": 23.57}, "method": "One cell of this glass, which learned potentials quenched from the melt and DFT then relaxed. One cell's values scatter about the glass's. Springs kept the hot anions from pairing. So fast a quench leaves more disorder than a real glass has, and the composition may really crystallise or unmix. VASP then calculated the cells in r²SCAN+rVV10 at one k-point, without spin. A cell counts as relaxed if no force is over 0.15 eV/Å. A learned potential proposes how the ions follow a strain or a field, and directions in which it slides are pinned. That can leave one cell's modulus a fifth too high. The moduli are Voigt's averages, an upper bound. Neighbours are counted within 1.32 times the cation's usual distance to its three nearest anions, and their means are over the cations. The mean bond length averages each kind of bond's median. The formation energy is from the elements' crystals and molecules, whose runs had their own cutoff and k-meshes, with no correction. The electrons' responses are plain r²SCAN's. The spectrum is of independent electrons on a finer mesh, with the empty bands raised by HSE06's shift. Tauc's line is fitted where α is 30,000 to 200,000 per cm, and no gap is given where it ends well below the cells' lowest transitions. The index is at 633 nm, from ε∞ in a finite field, with that spectrum's dispersion.", "check_against_measurements": {"summary": "Against measurements on dense films and bulk glasses of oxides and oxynitrides, this method's mean error, and its root-mean-square error in a change, were: density 1% low and 5% (45 cases); Young's modulus 18% low and 21% (29 cases); index 1% high and 3% (34 cases); dielectric constant κ 3% low and 37% (76 cases); Tauc gap 13% low and 23% (31 cases, and 1 with no value). Over amorphous materials of all sorts, they were 1% high and 2% for 50 bond lengths, and 1% high and 13% for 53 coordination numbers. No formation energy or thermal conductivity was compared.", "properties": {"density": {"bar": "met", "least_change_taken_as_resolved": "12%"}, "Young's modulus": {"bar": "missed, with an error in a change of 21% (23% among films), against a bar of 11% and 64% for predicting no change", "least_change_taken_as_resolved": "26%"}, "refractive index": {"bar": "missed, with an error in a change of 4.1% among films, against a bar of 3.5% and 19% for predicting no change", "least_change_taken_as_resolved": "7%"}, "dielectric constant κ": {"bar": "missed, with an error in a change of 37% (45% among films), against a bar of 15% and 90% for predicting no change", "least_change_taken_as_resolved": "57%"}, "Tauc gap": {"bar": "missed, with an error in a change of 23%, against a bar of 9% and 39% for predicting no change", "least_change_taken_as_resolved": "26%"}, "mean bond length": {"bar": "missed, with an error in a change of 2.7% among films, against a bar of 2% and 22% for predicting no change", "least_change_taken_as_resolved": "4%"}, "mean coordination number": {"bar": "missed, with an error in a change of 13% (15% among films), against a bar of 10% and 69% for predicting no change", "least_change_taken_as_resolved": "17%"}}}, "atoms_in_the_cell": {"Al": 13, "N": 11, "O": 51, "Si": 24}, "density_g_per_cm3": 2.587, "youngs_modulus_gpa": 108.683, "mean_coordination": 4.054, "mean_bond_length_angstrom": 1.697, "formation_energy_ev_per_atom": -2.613, "static_dielectric_constant": 5.822, "refractive_index": 1.617, "tauc_gap_ev": 6.0, "bulk_modulus_gpa": 76.947, "shear_modulus_gpa": 42.972, "electronic_dielectric_constant": 2.573, "hse06_gap_between_levels_at_gamma_ev": 5.086, "failures": [], "structure_from_the_learned_potential": {"cubic_cell_side_angstrom": 10.882, "positions_angstrom": {"Al": [[8.026, 10.368, 0.701], [9.908, 9.178, 4.448], [1.356, 2.981, 4.385], [10.355, 7.031, 8.793], [3.873, 5.321, 4.374], [3.245, 7.088, 1.864], [10.366, 5.257, 5.973], [10.152, 10.23, 8.958], [5.815, 5.979, 2.095], [6.197, 3.365, 3.519], [6.191, 8.104, 0.455], [4.84, 0.125, 0.575], [9.754, 4.501, 9.451]], "N": [[1.7, 2.024, 0.257], [8.0, 5.055, 9.811], [7.072, 0.553, 7.346], [2.331, 2.483, 2.887], [8.587, 10.737, 9.898], [3.074, 0.038, 4.276], [8.692, 5.874, 5.469], [3.931, 1.074, 6.645], [9.757, 5.323, 7.763], [10.864, 8.706, 8.217], [7.044, 4.318, 7.363]], "O": [[3.366, 6.895, 4.868], [7.379, 7.036, 1.37], [7.578, 2.396, 9.25], [8.876, 10.127, 5.493], [3.625, 5.763, 7.064], [6.304, 7.441, 9.796], [1.518, 1.748, 5.56], [2.588, 4.245, 5.036], [5.37, 1.765, 0.514], [5.594, 3.96, 9.986], [10.577, 3.831, 4.817], [10.424, 10.251, 3.213], [8.939, 7.725, 3.474], [4.757, 3.366, 7.505], [6.172, 2.244, 5.646], [4.95, 8.847, 3.753], [2.721, 8.607, 2.539], [6.226, 9.869, 0.592], [8.901, 1.916, 5.642], [0.131, 5.698, 10.049], [5.989, 4.141, 1.789], [0.223, 8.433, 5.456], [10.332, 0.869, 0.984], [8.996, 8.979, 1.143], [7.058, 8.084, 5.162], [9.482, 0.647, 7.766], [4.811, 8.305, 6.449], [1.901, 6.71, 0.859], [5.846, 10.494, 5.34], [10.136, 6.464, 1.512], [4.953, 2.161, 3.367], [4.037, 5.668, 2.708], [4.065, 0.049, 2.178], [7.916, 3.423, 3.765], [7.557, 6.914, 7.744], [8.156, 0.473, 2.156], [1.071, 5.706, 6.428], [0.713, 0.452, 9.618], [3.377, 10.609, 10.559], [10.128, 1.977, 3.294], [3.594, 3.773, 0.768], [2.245, 3.472, 7.494], [2.311, 7.986, 7.141], [10.216, 2.897, 9.976], [5.353, 4.419, 4.955], [9.02, 7.477, 9.818], [6.718, 6.066, 3.576], [4.88, 7.277, 1.197], [1.607, 10.355, 6.674], [0.983, 4.358, 1.384], [3.222, 1.734, 9.062]], "Si": [[3.537, 7.295, 6.407], [5.686, 8.899, 5.209], [5.662, 0.838, 6.352], [5.144, 3.352, 0.538], [9.735, 0.604, 2.472], [3.586, 1.352, 3.218], [2.362, 4.819, 6.615], [8.173, 5.596, 7.073], [5.855, 3.677, 6.363], [2.495, 0.495, 5.801], [8.565, 0.511, 6.369], [8.001, 0.914, 8.754], [6.975, 3.915, 9.113], [9.26, 2.822, 4.365], [0.107, 1.707, 10.69], [3.628, 9.666, 3.26], [2.179, 3.213, 1.347], [2.365, 0.866, 10.092], [7.812, 6.85, 4.429], [0.97, 8.85, 6.835], [0.587, 5.842, 0.765], [3.481, 2.399, 7.655], [7.665, 6.73, 9.381], [8.921, 7.528, 1.746]]}}, "structure_relaxed_by_dft": {"cubic_cell_side_angstrom": 10.859, "positions_angstrom": {"Al": [[8.012, 10.361, 0.714], [9.903, 9.148, 4.428], [1.358, 2.986, 4.385], [10.323, 7.012, 8.787], [3.875, 5.311, 4.366], [3.231, 7.067, 1.861], [10.363, 5.271, 5.969], [10.127, 10.2, 8.943], [5.8, 5.971, 2.091], [6.188, 3.342, 3.515], [6.17, 8.095, 0.457], [4.833, 0.12, 0.572], [9.718, 4.484, 9.423]], "N": [[1.691, 2.01, 0.247], [7.967, 5.047, 9.781], [7.061, 0.553, 7.315], [2.308, 2.466, 2.884], [8.577, 10.734, 9.89], [3.054, 0.027, 4.265], [8.689, 5.869, 5.45], [3.922, 1.062, 6.624], [9.744, 5.339, 7.748], [10.834, 8.677, 8.207], [7.03, 4.316, 7.342]], "O": [[3.351, 6.879, 4.868], [7.356, 7.016, 1.364], [7.527, 2.385, 9.227], [8.876, 10.126, 5.445], [3.65, 5.755, 7.067], [6.264, 7.427, 9.777], [1.52, 1.757, 5.563], [2.605, 4.233, 5.039], [5.347, 1.762, 0.503], [5.553, 3.968, 9.957], [10.569, 3.842, 4.808], [10.454, 10.216, 3.201], [8.93, 7.717, 3.46], [4.768, 3.332, 7.493], [6.16, 2.24, 5.605], [4.941, 8.818, 3.729], [2.687, 8.576, 2.542], [6.223, 9.855, 0.595], [8.892, 1.943, 5.647], [0.114, 5.688, 10.03], [5.971, 4.132, 1.784], [0.218, 8.379, 5.449], [10.309, 0.87, 0.99], [8.978, 8.969, 1.147], [7.064, 8.086, 5.149], [9.462, 0.634, 7.747], [4.818, 8.3, 6.428], [1.892, 6.68, 0.86], [5.842, 10.487, 5.292], [10.109, 6.439, 1.524], [4.938, 2.151, 3.346], [4.019, 5.653, 2.699], [4.052, 0.04, 2.168], [7.911, 3.424, 3.739], [7.526, 6.908, 7.719], [8.153, 0.46, 2.19], [1.093, 5.709, 6.42], [0.71, 0.431, 9.595], [3.373, 10.558, 10.536], [10.129, 1.965, 3.309], [3.57, 3.768, 0.77], [2.255, 3.475, 7.504], [2.323, 7.984, 7.137], [10.183, 2.88, 9.931], [5.349, 4.414, 4.938], [8.982, 7.471, 9.805], [6.691, 6.072, 3.576], [4.861, 7.278, 1.206], [1.57, 10.333, 6.654], [0.951, 4.332, 1.39], [3.227, 1.708, 9.047]], "Si": [[3.546, 7.288, 6.405], [5.686, 8.89, 5.179], [5.65, 0.836, 6.325], [5.118, 3.351, 0.534], [9.74, 0.594, 2.483], [3.568, 1.344, 3.211], [2.378, 4.815, 6.616], [8.161, 5.595, 7.049], [5.852, 3.667, 6.343], [2.477, 0.486, 5.79], [8.557, 0.519, 6.342], [7.983, 0.911, 8.733], [6.937, 3.91, 9.091], [9.254, 2.834, 4.357], [0.097, 1.693, 10.656], [3.609, 9.638, 3.248], [2.159, 3.198, 1.349], [2.357, 0.842, 10.074], [7.802, 6.843, 4.419], [0.961, 8.819, 6.832], [0.575, 5.816, 0.764], [3.477, 2.383, 7.642], [7.628, 6.722, 9.361], [8.899, 7.511, 1.735]]}}, "run_times": ["melt and quench on the learned potential PET-MAD-S 1.6 (with VASP's single points, to correct its pressure), 6 runs (99 to 104 atoms): 7,264 to 8,167 s each on 4 vCPUs (AMD EPYC).", "r²SCAN+rVV10 relaxation in VASP, 6 runs (99 to 104 atoms): 164 to 394 s each on 16 vCPUs (AMD EPYC, Intel Xeon).", "r²SCAN response to a field in VASP, 4 runs (99 to 104 atoms): 750 to 1,029 s each on 16 vCPUs (AMD EPYC, Intel Xeon).", "r²SCAN+rVV10 force constants in VASP, 4 runs (99 to 104 atoms): 343 to 739 s each on 16 vCPUs (AMD EPYC, Intel Xeon).", "r²SCAN+rVV10 elastic constants in VASP, 6 runs (99 to 104 atoms): 560 to 1,049 s each on 16 vCPUs (AMD EPYC, Intel Xeon).", "HSE06 levels in VASP, 4 runs (99 to 104 atoms): 120 to 138 s each on 16 vCPUs (AMD EPYC, Intel Xeon).", "r²SCAN optical spectrum in VASP, 4 runs (99 to 104 atoms): 279 to 564 s each on 16 vCPUs (AMD EPYC, Intel Xeon).", "r²SCAN response to a field in VASP (again, by damped steps, as the Born charges had missed their sum rule) (104 atoms): 2,268 s on 16 vCPUs (AMD EPYC)."]}